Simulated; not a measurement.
{"series": "Al0.75Sc0.25N with 8 X on cation sites, in a cell of 48 formula units, as a film at +3% strain", "what_changes": "the element X", "about": "These values are gathered from the members' own records, and the series may have further members that aren't given here. A pair of members is compared in the methods that have both. The methods disagree on it if two put it in opposite orders, each by more than any stated margin, and it's otherwise too close to tell if one is within that margin. Signs are counted likewise. A percentage is null where the mean size is within the margin. Agreement between methods doesn't show that they're right.", "quantities": [{"quantity": "the wurtzite phase's gap, in eV", "methods_and_checks": ["DFT, from structures that the learned potential PET-MAD proposed. Each semilocal functional has its own relaxations, and any other method is a single point on those of r²SCAN+rVV10. A film is a bulk cell, strained from its own composition's stress-free wurtzite phase. The gap counts a defect's level. The nearest checks against measurements follow. The HSE06 gap, against AlScN, AlBN, AlYN and ZnMgO films: 12% off on 13 values (mark 10%); the changes are 39% off; 7 of 8 go the right way. This missed our marks."], "members": [{"member": "Y", "r²SCAN+rVV10": 2.84, "r²SCAN": 2.92, "PBEsol": 2.26, "LDA": 2.16, "HSE06": 3.64}, {"member": "La", "r²SCAN+rVV10": 2.32, "r²SCAN": 2.36, "PBEsol": 1.96, "LDA": 1.99, "HSE06": 3.08}, {"member": "Ga", "r²SCAN+rVV10": 3.33, "r²SCAN": 3.38, "PBEsol": 2.85, "LDA": 2.8, "HSE06": 4.21}], "agreement": {"margin": 0.03, "all methods": {"on_each_member's_sign": {"agree": 3, "disagree": 0}, "on_each_pair's_order": {"agree": 3, "disagree": 0}}, "r²SCAN against r²SCAN+rVV10": {"on_each_member's_sign": {"agree": 3, "disagree": 0}, "on_each_pair's_order": {"agree": 3, "disagree": 0}, "mean_difference": 0.0567, "mean_absolute_difference_as_percent_of_the_mean_size": 2.0, "mean_absolute_difference_in_changes_between_members_as_percent_of_their_mean_size": 4.0}, "PBEsol against r²SCAN+rVV10": {"on_each_member's_sign": {"agree": 3, "disagree": 0}, "on_each_pair's_order": {"agree": 3, "disagree": 0}, "mean_difference": -0.473, "mean_absolute_difference_as_percent_of_the_mean_size": 16.7, "mean_absolute_difference_in_changes_between_members_as_percent_of_their_mean_size": 21.8}, "LDA against r²SCAN+rVV10": {"on_each_member's_sign": {"agree": 3, "disagree": 0}, "on_each_pair's_order": {"agree": 3, "disagree": 0}, "mean_difference": -0.513, "mean_absolute_difference_as_percent_of_the_mean_size": 18.1, "mean_absolute_difference_in_changes_between_members_as_percent_of_their_mean_size": 34.7}, "HSE06 against r²SCAN+rVV10": {"on_each_member's_sign": {"agree": 3, "disagree": 0}, "on_each_pair's_order": {"agree": 3, "disagree": 0}, "mean_difference": 0.813, "mean_absolute_difference_as_percent_of_the_mean_size": 28.7, "mean_absolute_difference_in_changes_between_members_as_percent_of_their_mean_size": 11.9}}}, {"quantity": "the barrier to uniform reversal by the layered hexagonal structure, in meV per formula unit", "methods_and_checks": ["DFT, from structures that the learned potential PET-MAD proposed. Each semilocal functional has its own relaxations, and any other method is a single point on those of r²SCAN+rVV10. A film is a bulk cell, strained from its own composition's stress-free wurtzite phase. A barrier is its top over the starting state, so it leaves out the larger climb from any lower structure on the way. Barriers have no measured values. The nearest checks against measurements follow, for r²SCAN+rVV10. The steepest slope of a uniform reversal's energy against its polarisation, in stress-free cells, against alloy films' coercive fields: 4.0 times as large on 9 values (mark 50%). This missed our marks. In clamped AlScN it's 6 times. Films switch by nuclei and moving walls. That slope's relative changes, against those of coercive fields: the changes are 39% off; 12 of 14 go the right way. This met our marks."], "members": [{"member": "Y", "r²SCAN+rVV10": 99.8, "r²SCAN": 109.3, "PBEsol": 64.9, "LDA": 60.1, "HSE06": 97.3}, {"member": "La", "r²SCAN+rVV10": 184.5, "r²SCAN": 189.9, "PBEsol": 147.3, "LDA": 147.5, "HSE06": 184.9}, {"member": "Ga", "r²SCAN+rVV10": 152.5, "r²SCAN": 162.4, "PBEsol": 121.1, "LDA": 116.9, "HSE06": 155.2}], "agreement": {"margin": 2.0, "all methods": {"on_each_member's_sign": {"agree": 3, "disagree": 0}, "on_each_pair's_order": {"agree": 3, "disagree": 0}}, "r²SCAN against r²SCAN+rVV10": {"on_each_member's_sign": {"agree": 3, "disagree": 0}, "on_each_pair's_order": {"agree": 3, "disagree": 0}, "mean_difference": 8.27, "mean_absolute_difference_as_percent_of_the_mean_size": 5.7, "mean_absolute_difference_in_changes_between_members_as_percent_of_their_mean_size": 5.3}, "PBEsol against r²SCAN+rVV10": {"on_each_member's_sign": {"agree": 3, "disagree": 0}, "on_each_pair's_order": {"agree": 3, "disagree": 0}, "mean_difference": -34.5, "mean_absolute_difference_as_percent_of_the_mean_size": 23.7, "mean_absolute_difference_in_changes_between_members_as_percent_of_their_mean_size": 6.8}, "LDA against r²SCAN+rVV10": {"on_each_member's_sign": {"agree": 3, "disagree": 0}, "on_each_pair's_order": {"agree": 3, "disagree": 0}, "mean_difference": -37.4, "mean_absolute_difference_as_percent_of_the_mean_size": 25.7, "mean_absolute_difference_in_changes_between_members_as_percent_of_their_mean_size": 4.8}, "HSE06 against r²SCAN+rVV10": {"on_each_member's_sign": {"agree": 3, "disagree": 0}, "on_each_pair's_order": {"agree": 3, "disagree": 0}, "mean_difference": 0.2, "mean_absolute_difference_as_percent_of_the_mean_size": 1.3, "mean_absolute_difference_in_changes_between_members_as_percent_of_their_mean_size": 6.1}}}, {"quantity": "the barrier on the lowest free path found, in meV per formula unit", "methods_and_checks": ["DFT, from structures that the learned potential PET-MAD proposed. Each semilocal functional has its own relaxations, and any other method is a single point on those of r²SCAN+rVV10. A film is a bulk cell, strained from its own composition's stress-free wurtzite phase. A barrier is its top over the starting state, so it leaves out the larger climb from any lower structure on the way. On a free path the rows of atoms needn't reverse in step, so its barrier depends on the cell's size. The main method is r²SCAN+rVV10. The other methods have only the saddle that is highest in the main one. Barriers have no measured values. The nearest checks against measurements follow, for r²SCAN+rVV10. The steepest slope of a uniform reversal's energy against its polarisation, in stress-free cells, against alloy films' coercive fields: 4.0 times as large on 9 values (mark 50%). This missed our marks. In clamped AlScN it's 6 times. Films switch by nuclei and moving walls. That slope's relative changes, against those of coercive fields: the changes are 39% off; 12 of 14 go the right way. This met our marks."], "members": [{"member": "Y", "r²SCAN+rVV10": 32.4, "r²SCAN": 32.0, "PBEsol": 27.3, "LDA": 27.3, "HSE06": 30.4}, {"member": "La", "r²SCAN+rVV10": 23.1, "r²SCAN": 19.9, "PBEsol": 24.4, "LDA": 25.5, "HSE06": 19.2}, {"member": "Ga", "r²SCAN+rVV10": 59.8, "r²SCAN": 59.0, "PBEsol": 54.7, "LDA": 55.6, "HSE06": 58.1}], "agreement": {"margin": 2.0, "all methods": {"on_each_member's_sign": {"agree": 3, "disagree": 0}, "on_each_pair's_order": {"agree": 2, "disagree": 0, "too_close_to_tell": 1}}, "r²SCAN against r²SCAN+rVV10": {"on_each_member's_sign": {"agree": 3, "disagree": 0}, "on_each_pair's_order": {"agree": 3, "disagree": 0}, "mean_difference": -1.47, "mean_absolute_difference_as_percent_of_the_mean_size": 3.8, "mean_absolute_difference_in_changes_between_members_as_percent_of_their_mean_size": 7.6}, "PBEsol against r²SCAN+rVV10": {"on_each_member's_sign": {"agree": 3, "disagree": 0}, "on_each_pair's_order": {"agree": 3, "disagree": 0}, "mean_difference": -2.97, "mean_absolute_difference_as_percent_of_the_mean_size": 10.0, "mean_absolute_difference_in_changes_between_members_as_percent_of_their_mean_size": 17.4}, "LDA against r²SCAN+rVV10": {"on_each_member's_sign": {"agree": 3, "disagree": 0}, "on_each_pair's_order": {"agree": 2, "disagree": 0, "too_close_to_tell": 1}, "mean_difference": -2.3, "mean_absolute_difference_as_percent_of_the_mean_size": 10.1, "mean_absolute_difference_in_changes_between_members_as_percent_of_their_mean_size": 20.4}, "HSE06 against r²SCAN+rVV10": {"on_each_member's_sign": {"agree": 3, "disagree": 0}, "on_each_pair's_order": {"agree": 3, "disagree": 0}, "mean_difference": -2.53, "mean_absolute_difference_as_percent_of_the_mean_size": 6.6, "mean_absolute_difference_in_changes_between_members_as_percent_of_their_mean_size": 6.0}}}, {"quantity": "the polarisation that reverses by the layered hexagonal structure, in μC/cm²", "methods_and_checks": ["DFT, from structures that the learned potential PET-MAD proposed. Each semilocal functional has its own relaxations, and any other method is a single point on those of r²SCAN+rVV10. A film is a bulk cell, strained from its own composition's stress-free wurtzite phase. The nearest checks against measurements follow, for r²SCAN+rVV10. The polarisation, against the remanent one of AlScN, AlBN, AlYN, AlGdN, GaScN and ZnMgO films: 7% off on 15 values (mark 10%); the changes are 37% off; 6 of 6 go the right way. This met our marks."], "members": [{"member": "Y", "r²SCAN+rVV10": 78.3, "r²SCAN": 80.1, "PBEsol": 72.5, "LDA": 71.1}, {"member": "La", "r²SCAN+rVV10": 87.4, "r²SCAN": 87.7, "PBEsol": 84.3, "LDA": 84.8}, {"member": "Ga", "r²SCAN+rVV10": 100.9, "r²SCAN": 101.8, "PBEsol": 98.9, "LDA": 99.2}], "agreement": {"margin": 0.3, "all methods": {"on_each_member's_sign": {"agree": 3, "disagree": 0}, "on_each_pair's_order": {"agree": 3, "disagree": 0}}, "r²SCAN against r²SCAN+rVV10": {"on_each_member's_sign": {"agree": 3, "disagree": 0}, "on_each_pair's_order": {"agree": 3, "disagree": 0}, "mean_difference": 1.0, "mean_absolute_difference_as_percent_of_the_mean_size": 1.1, "mean_absolute_difference_in_changes_between_members_as_percent_of_their_mean_size": 6.6}, "PBEsol against r²SCAN+rVV10": {"on_each_member's_sign": {"agree": 3, "disagree": 0}, "on_each_pair's_order": {"agree": 3, "disagree": 0}, "mean_difference": -3.63, "mean_absolute_difference_as_percent_of_the_mean_size": 4.1, "mean_absolute_difference_in_changes_between_members_as_percent_of_their_mean_size": 16.8}, "LDA against r²SCAN+rVV10": {"on_each_member's_sign": {"agree": 3, "disagree": 0}, "on_each_pair's_order": {"agree": 3, "disagree": 0}, "mean_difference": -3.83, "mean_absolute_difference_as_percent_of_the_mean_size": 4.3, "mean_absolute_difference_in_changes_between_members_as_percent_of_their_mean_size": 24.3}}}]}